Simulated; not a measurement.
{"formula": "KTl2InF6", "space_group": "I4/m", "property": "refractive index and optical absorption", "method": {"name": "r²SCAN by independent particles, moved to HSE06's gap, without excitons, local fields, phonons or spin–orbit coupling", "program": "dft", "known_error": "In our tests on 54 crystals with direct gaps over 1.2 eV, it missed the refractive index measured below the gap by 3% on average, while Abbe numbers were about a quarter too high, and absorption near the edge was often only half the measured."}, "notes": ["If p, d or f levels of Tl form a band edge, spin–orbit coupling mixes them, which can brighten a weak or forbidden transition, though not one that parity forbids, and can shrink the spread between polarisations.", "The onsets share the error of HSE06's gap. In our tests on ten halides of Tl or Pb, HSE06 without spin–orbit coupling missed the measured gap by 0.3 eV on average, either way.", "In our tests on five halides of Tl or Pb, HSE06's gap with the coupling was 0.4 to 1.0 eV narrower than the measured one.", "Coordinates of k are in the reciprocal axes of the conventional cell.", "The remaining notes are on the crystal's structure and ground state.", "Without spin–orbit coupling, the gap in r²SCAN of a halide of Tl or Pb is typically about 10% too narrow.", "With spin–orbit coupling a gap in r²SCAN is usually too narrow, so it needn't be nearer the real one than the gap without."], "caution": "Some of these results are doubtful; see the notes after them.", "structure": {"cell": {"a": 6.312, "c": 9.26}, "sites": [["K", "2a", 0, 0, 0], ["Tl", "4d", 0, 0.5, 0.25], ["In", "2b", 0, 0, 0.5], ["F", "4e", 0, 0, 0.2751], ["F", "8h", 0.2059, 0.3508, 0]], "relaxed_in": "r²SCAN", "starting_structure": "a calculated one, made by putting other elements into a structure from the Materials Project or the Crystallography Open Database and relaxing it with the learned potential PET-OMat"}, "values": {"refractive_index_at_long_wavelengths": 1.67, "electronic_permittivity": 2.8, "refractive_index_at_589_nm": 1.7, "birefringence_at_long_wavelengths": 0.004, "birefringence_at_589_nm": 0.001, "abbe_number": 35, "onset_of_direct_absorption_at_1_per_μm_eV": 5.47, "onset_above_band_gap_eV": 0.29, "onset_of_direct_absorption_at_10_per_μm_eV": 5.59, "direct_absorption_at_589_nm_per_μm": 0, "efficiency_of_an_ideal_solar_cell_0.5_μm_thick_by_direct_absorption_percent": 0.0}, "ground_state": {"method": "r²SCAN", "program": "dft", "energy_above_hull_meV_per_atom": 0, "magnetic_order": "none"}, "notes_on_the_results": {"notes": ["Every transition is moved up by 0.76 eV, which makes the least direct gap 5.19 eV, as in HSE06. That is also its band gap.", "The transition across r²SCAN's least direct gap, at the zone-boundary point k = (0.5, 0.5, 0), is forbidden or nearly so: its Kane energy 2|p|²/m is under 0.01 eV. The first transition at that point whose mean Kane energy is 1 eV or more lies 0.31 eV higher.", "Some polarisation reaches 1 per μm at 5.47 eV, and at 5.60 eV all of them do, a spread of 0.13 eV. By axis, it is first reached at 5.47 eV across c and 5.60 eV along c.", "Up to 12 eV, the mean ε₂, smoothed by 0.1 eV, has peaks of 3.4 at 8.1 eV and 1.7 at 11.8 eV.", "Spin–orbit coupling, which is left out, narrows the least direct gap by 0.18 eV, and may move the onsets by as much."]}, "run_times": {"this_property": ["HSE06 single point with band energies (10 atoms, 3×3×3 k-mesh, bands at 4 k-points): 12 s on 16 vCPUs (Intel Xeon).", "r²SCAN single point with independent-particle optics (10 atoms, 5×5×5 k-mesh, 82 bands, k·p interpolation between the k-points): 48 s on 4 vCPUs (Intel Xeon).", "r²SCAN single point with independent-particle optics (10 atoms, 5×5×5 k-mesh, 1 k-point for the optics, 21 empty bands): 17 s on 4 vCPUs (Intel Xeon).", "Together these used 7.5 vCPU-minutes."]}}